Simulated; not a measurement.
{"formula": "Sr2Ca6Mn7TiO24", "space_group": "P1", "property": "magnetic ground state among collinear orders", "method": {"name": "r²SCAN+U (U = 1.7 eV on Mn and 1.4 eV on Ti)", "program": "dft", "known_error": "On oxides and halides with a U in our tests, it told rightly whether a magnet has a net moment or is an antiferromagnet in 158 of 184, missed measured ordered moments by 0.3 μB on average, and gave an order to 10 of 11 that really have none. Its competing phases and elements may have used any of our builds. Put on one zero, their energies agreed within 0.13 meV per atom in nine of ten, but about one magnetic run in fifty ended in another state."}, "notes": ["The moments are spins alone, and a site's is that within a sphere whose radius is about 0.4 of its atom's shortest bond.", "A label such as Mn3 counts that element's sites, in the structure's order.", "In our tests on oxides, the gap in r²SCAN with a U missed measured ones by 0.5 eV on average, and was about as often too wide as too narrow."], "caution": "Some of these results are doubtful; see the notes after them.", "values": {"magnetic_order": "ferrimagnetic", "kind_of_order_is_decided_in_this_method": true, "net_moment_μB_per_formula_unit": 3.0, "magnetisation_T": 0.082, "site_moments_μB": {"Mn3": -2.52, "Mn2": -2.51, "Mn6": 2.56, "Mn1": 2.53, "Mn4": 2.56, "Mn5": -2.51, "Mn7": 2.55}, "list_of_orders_from_another_structure_or_filling": [{"order": "spins opposed in all of the Mn–Mn pairs at 3.76 Å and all at 3.80 Å", "energy_meV_per_magnetic_atom": -53}, {"order": "spins opposed in 3/4 of the Mn–Mn pairs at 3.76 Å and all at 3.80 Å", "energy_meV_per_magnetic_atom": -51}, {"order": "the ground state's order (spins opposed in 3/4 of the Mn–Mn pairs at 3.76 Å and 5/6 at 3.80 Å)", "energy_meV_per_magnetic_atom": -46}, {"order": "spins opposed in 5/6 of the Mn–Mn pairs at 3.76 Å and 1/3 at 3.80 Å", "energy_meV_per_magnetic_atom": -46}, {"order": "parallel spins", "energy_meV_per_magnetic_atom": 0}]}, "structure": {"cell": {"a": 7.51, "b": 7.512, "c": 7.523, "alpha": 90.04, "beta": 90.04, "gamma": 90.05}, "sites": [["Sr", "1a", 0, 0, 0], ["Sr", "1a", 0.4973, 0.9791, 0.9815], ["Ca", "1a", 0.0003, 0.512, 0.4998], ["Ca", "1a", 0.0036, 0.0033, 0.501], ["Ca", "1a", 0.4952, 0.4809, 0.9721], ["Ca", "1a", 0.4983, 0.4732, 0.4763], ["Ca", "1a", 0.4996, 0.9783, 0.473], ["Ca", "1a", 0.9982, 0.5028, 0.0107], ["Mn", "1a", 0.249, 0.2431, 0.2417], ["Mn", "1a", 0.2493, 0.2441, 0.7361], ["Mn", "1a", 0.2489, 0.7385, 0.243], ["Mn", "1a", 0.2488, 0.7396, 0.7371], ["Mn", "1a", 0.7487, 0.2428, 0.2413], ["Mn", "1a", 0.7487, 0.7385, 0.2429], ["Mn", "1a", 0.7489, 0.74, 0.7367], ["Ti", "1a", 0.7494, 0.2437, 0.736], ["O", "1a", 0.0035, 0.2663, 0.6992], ["O", "1a", 0.2117, 0.7705, 0.4902], ["O", "1a", 0.2157, 0.2755, 0.989], ["O", "1a", 0.2203, 0.9914, 0.7596], ["O", "1a", 0.2215, 0.4904, 0.276], ["O", "1a", 0.273, 0.9903, 0.2193], ["O", "1a", 0.2792, 0.7078, 0.991], ["O", "1a", 0.2824, 0.4928, 0.7045], ["O", "1a", 0.2894, 0.2111, 0.4882], ["O", "1a", 0.4948, 0.2269, 0.7698], ["O", "1a", 0.4984, 0.2753, 0.2067], ["O", "1a", 0.4989, 0.7176, 0.28], ["O", "1a", 0.4988, 0.7735, 0.7049], ["O", "1a", 0.7121, 0.2114, 0.4841], ["O", "1a", 0.7173, 0.7031, 0.991], ["O", "1a", 0.72, 0.4967, 0.7032], ["O", "1a", 0.7247, 0.9899, 0.2152], ["O", "1a", 0.7745, 0.9877, 0.7617], ["O", "1a", 0.7761, 0.4908, 0.2794], ["O", "1a", 0.7793, 0.2741, 0.9931], ["O", "1a", 0.7886, 0.7757, 0.4901], ["O", "1a", 0.9995, 0.2152, 0.2751], ["O", "1a", 0.9993, 0.7531, 0.2095], ["O", "1a", 0.9996, 0.7015, 0.7701]], "relaxed_in": "r²SCAN+U (U = 1.7 eV on Mn and 1.4 eV on Ti)", "starting_structure": "a calculated one from the Materials Project"}, "ground_state": {"method": "r²SCAN+U", "program": "dft", "energy_above_hull_meV_per_atom": 27}, "notes_on_the_results": {"notes": ["By their coarse meshes of k-points, the list's energies can be several meV off.", "The runs in the list of orders had another structure, spin state or filling of the orbitals than the ground state, so their energies don't measure the coupling of its spins.", "The crystal's relaxation began in space group Amm2 with 40 atoms in the primitive cell, and didn't keep that symmetry.", "Spins are opposed in all of the Mn3–Mn4 pairs at 3.72 Å and in all of the Mn1–Mn2 pairs at 3.72 Å. The pairs that O bridges at over 140° are Mn–O–Mn at 3.72 Å (155 to 160°) and 3.80 Å (159 to 165°), 5/6 opposed; and Mn–O–Mn at 3.75 Å (157 to 163°), 2/3 opposed.", "This is the lowest state found from 63 collinear starts. The list's distances and energies, per Mn, are from rougher runs with fewer k-points, on the structure to which parallel spins first relaxed. With the two compared states relaxed and with the full k-points, this state lies 50 meV per Mn below parallel spins. The order that is lowest in the list ends 23 meV per Mn above this one. The list leaves out further states, from −46 up. In the list, the state at 0 is a metal.", "Parallel spins gain 190 meV per Mn by a distortion that changes the crystal's symmetry, to which an opposed order led, and the comparison allows for that."]}}